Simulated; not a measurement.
{"material": "amorphous Al₀.₉Sr₀.₁O₀.₈₈N₀.₃₈ on GaN", "family": "amorphous insulators on GaN and silicon carbide", "design": {"channel": "GaN", "host": "Al", "guest": "Sr", "share": 0.1, "nitrogen": 0.3}, "what": "one cell of amorphous Al₀.₉Sr₀.₁O₀.₈₈N₀.₃₈", "formula": "Al52Sr6N22O51", "method": "Quenched from the melt with the learned potential PET-MAD, which also gave the vibrations, and relaxed with its cell in r²SCAN (our DFT code). The gap with vibrations is from one snapshot, so its difference from the gap at rest is noisy. A gap is at Γ. It passes over one filled level for every 20 anions, and up to as many empty ones that are spread over fewer than ten atoms. The optical permittivity is from r²SCAN in VASP.", "check_against_measurements": {"summary": "Barriers for holes were compared with 18 photoemission values from three groups, mostly of simple oxides on GaN. A change of insulator within one group's values was 0.63 eV off, against 1.03 eV for predicting no change, but among the metal oxides alone it was hardly better than predicting no change. Barriers for electrons failed the same check (1.6 eV off, no better than no change), and oxynitrides, the interface's own dipole and the other properties are unchecked.", "properties": {"barrier for holes": {"bar": "missed, with an error in a change of 0.63 eV, where 0.5 was allowed and predicting no change gives 1.03", "least_change_taken_as_resolved": "0.65 eV"}}, "failed": {"barrier for electrons": "an error in a change of 1.63 eV, against a bar of 0.50 and 1.60 for predicting no change"}}, "known_limit": "Against 12 measured cases on GaN and SiC, ten of this method's conduction edges were within about 0.8 eV, as often high as low. MgO's was about 3 eV too low, and that of an oxide of Al and Ti 1.5 eV too high. So a change in the barrier for electrons between insulators was no better than predicting none.", "caveats": ["By our own rule, a cell is partly crystallised if its cations' strongest Bragg peak is over half a perfect crystal's. Glassy ones have 0.15 to 0.4 of it, and some lie between.", "The hybrid's gaps of these glasses can miss those of real films by about 2 eV either way. Silica's is 9.9 eV against a measured 8.9 (Afanas'ev and Stesmans, 2000), and MgO's barriers on GaN are 2.3 eV for holes and 0.1 for electrons, against a measured 1.2 and 2.8 (Supardan and colleagues, 2019)."], "quench_ps": 13.8, "partly_crystallised": false, "gap_ev": {"r2scan": 3.107, "hse06": 3.94, "dielectric_dependent_pbe0": 5.327, "dielectric_dependent_pbe0_with_vibrations": 5.126}, "cations": {"Al": {"anions_around": 4.077, "median_bond_angstrom": 1.817}, "Sr": {"anions_around": 6.5, "median_bond_angstrom": 2.66}}, "largest_force_left_ev_angstrom": 0.054, "structure_from_learned_potential": {"lattice_angstrom": [[11.91, 0.0, 0.0], [0.0, 11.91, 0.0], [0.0, 0.0, 11.91]], "sites_fractional": [["O", 0.0845, 0.4461, 0.7842], ["Sr", 0.9658, 0.314, 0.0719], ["O", 0.7837, 0.6975, 0.4222], ["O", 0.1272, 0.2268, 0.175], ["Al", 0.7375, 0.0457, 0.7696], ["N", 0.6094, 0.7228, 0.6134], ["Al", 0.8123, 0.766, 0.1447], ["N", 0.4748, 0.0871, 0.3635], ["Al", 0.2576, 0.5979, 0.4865], ["O", 0.3077, 0.4781, 0.5682], ["N", 0.2848, 0.0986, 0.1034], ["Al", 0.6729, 0.8532, 0.9448], ["O", 0.6905, 0.9742, 0.0279], ["N", 0.1828, 0.7058, 0.1234], ["Al", 0.6451, 0.1955, 0.5919], ["Al", 0.5512, 0.0103, 0.4845], ["N", 0.0648, 0.0515, 0.3135], ["O", 0.5905, 0.2956, 0.2521], ["O", 0.0266, 0.3292, 0.3683], ["Al", 0.7662, 0.0203, 0.1395], ["O", 0.8567, 0.3756, 0.7689], ["Al", 0.2902, 0.3757, 0.4595], ["N", 0.1658, 0.8875, 0.5261], ["Al", 0.0049, 0.0991, 0.6867], ["O", 0.5205, 0.1598, 0.1121], ["O", 0.6503, 0.792, 0.2031], ["Al", 0.6419, 0.4718, 0.9937], ["Al", 0.7858, 0.0805, 0.3934], ["Al", 0.8608, 0.6236, 0.993], ["O", 0.5638, 0.4726, 0.1231], ["O", 0.4136, 0.7166, 0.1829], ["Al", 0.425, 0.0539, 0.0702], ["O", 0.5019, 0.2035, 0.5612], ["Al", 0.1662, 0.0807, 0.1972], ["Al", 0.5168, 0.7349, 0.4857], ["Al", 0.3888, 0.4711, 0.6955], ["O", 0.0806, 0.9833, 0.7401], ["O", 0.4113, 0.614, 0.7586], ["Al", 0.7978, 0.5093, 0.8316], ["Al", 0.2426, 0.2489, 0.0816], ["O", 0.6521, 0.1549, 0.732], ["Al", 0.4083, 0.2062, 0.4448], ["Al", 0.5223, 0.7987, 0.127], ["Al", 0.5934, 0.8574, 0.6965], ["O", 0.7701, 0.7531, 0.0008], ["Al", 0.9953, 0.3555, 0.7059], ["O", 0.5435, 0.3495, 0.9606], ["N", 0.0939, 0.236, 0.7189], ["N", 0.5337, 0.7805, 0.9752], ["Al", 0.6699, 0.6913, 0.3067], ["O", 0.0653, 0.7202, 0.7454], ["N", 0.2312, 0.6919, 0.3582], ["O", 0.8577, 0.7888, 0.6], ["O", 0.3877, 0.5621, 0.9804], ["Al", 0.8716, 0.8224, 0.4589], ["N", 0.0095, 0.5811, 0.316], ["Al", 0.048, 0.5885, 0.8154], ["Al", 0.175, 0.7706, 0.8447], ["Al", 0.4424, 0.9483, 0.3046], ["Al", 0.5277, 0.3193, 0.114], ["Al", 0.0718, 0.8068, 0.0667], ["Al", 0.2749, 0.8148, 0.4443], ["Al", 0.0539, 0.9635, 0.4451], ["O", 0.0039, 0.8121, 0.3964], ["O", 0.0894, 0.4634, 0.1536], ["Sr", 0.9107, 0.8362, 0.7966], ["Al", 0.5723, 0.152, 0.2548], ["O", 0.725, 0.3105, 0.5516], ["O", 0.3035, 0.7879, 0.9395], ["O", 0.4693, 0.8221, 0.7699], ["N", 0.3358, 0.3726, 0.8072], ["Sr", 0.3983, 0.5147, 0.2296], ["Al", 0.4959, 0.6417, 0.8963], ["N", 0.6191, 0.559, 0.8575], ["O", 0.8672, 0.9647, 0.4279], ["O", 0.5344, 0.9684, 0.6204], ["Sr", 0.5998, 0.4224, 0.4315], ["Al", 0.7987, 0.4054, 0.634], ["Al", 0.2699, 0.6561, 0.003], ["Al", 0.0329, 0.1784, 0.3995], ["O", 0.7801, 0.6342, 0.2244], ["O", 0.3616, 0.3452, 0.0816], ["N", 0.2586, 0.2311, 0.4823], ["O", 0.0851, 0.9499, 0.1229], ["Al", 0.6033, 0.5699, 0.7001], ["O", 0.5601, 0.6335, 0.3815], ["O", 0.2751, 0.081, 0.6747], ["Al", 0.8881, 0.3404, 0.4344], ["N", 0.9551, 0.7032, 0.0971], ["Al", 0.8609, 0.5764, 0.3333], ["N", 0.1197, 0.6312, 0.5421], ["O", 0.875, 0.1966, 0.3966], ["Al", 0.0817, 0.6831, 0.4044], ["Sr", 0.4469, 0.1524, 0.7598], ["O", 0.1674, 0.2677, 0.9528], ["O", 0.9335, 0.3783, 0.5714], ["Al", 0.092, 0.446, 0.3041], ["N", 0.0505, 0.1012, 0.5363], ["Al", 0.1367, 0.754, 0.6226], ["O", 0.853, 0.9026, 0.1926], ["N", 0.7528, 0.5453, 0.6574], ["Al", 0.1832, 0.1734, 0.5974], ["N", 0.371, 0.7233, 0.5319], ["O", 0.4156, 0.0091, 0.9271], ["Al", 0.7579, 0.6809, 0.5877], ["Sr", 0.1685, 0.0406, 0.9218], ["O", 0.1668, 0.626, 0.9015], ["N", 0.9054, 0.6166, 0.8489], ["O", 0.2239, 0.4675, 0.3674], ["O", 0.8085, 0.4502, 0.381], ["N", 0.2496, 0.818, 0.7205], ["O", 0.5237, 0.4641, 0.6356], ["O", 0.7008, 0.0721, 0.2657], ["O", 0.4183, 0.3486, 0.3894], ["Al", 0.2051, 0.9532, 0.662], ["Al", 0.4024, 0.4082, 0.9443], ["O", 0.8891, 0.1048, 0.1313], ["Al", 0.3759, 0.7423, 0.6862], ["Al", 0.1847, 0.3314, 0.8189], ["O", 0.083, 0.851, 0.928], ["Al", 0.9682, 0.9987, 0.2011], ["O", 0.875, 0.0731, 0.745], ["O", 0.4726, 0.9391, 0.1594], ["N", 0.6979, 0.9032, 0.7997], ["Al", 0.4247, 0.8647, 0.9037], ["O", 0.5294, 0.8737, 0.4093], ["O", 0.6812, 0.0857, 0.4952], ["Al", 0.0582, 0.6107, 0.1664], ["N", 0.795, 0.4781, 0.9935], ["Al", 0.2805, 0.7568, 0.2322], ["O", 0.3088, 0.8888, 0.3138]]}, "structure_after_r2scan": {"lattice_angstrom": [[12.287, -0.283, -0.215], [-0.283, 11.522, 0.12], [-0.215, 0.12, 12.062]], "sites_fractional": [["O", 0.0924, 0.4486, 0.7836], ["Sr", 0.976, 0.3062, 0.0683], ["O", 0.7834, 0.6853, 0.4337], ["O", 0.1336, 0.2278, 0.1679], ["Al", 0.7489, 0.0422, 0.77], ["N", 0.6118, 0.7125, 0.6155], ["Al", 0.8205, 0.7636, 0.1411], ["N", 0.478, 0.0887, 0.3633], ["Al", 0.2503, 0.592, 0.4854], ["O", 0.3047, 0.4723, 0.5667], ["N", 0.2807, 0.0936, 0.1021], ["Al", 0.6723, 0.8525, 0.9475], ["O", 0.6967, 0.9819, 0.0215], ["N", 0.1734, 0.7152, 0.1248], ["Al", 0.6484, 0.1873, 0.5932], ["Al", 0.5514, 0.0039, 0.4821], ["N", 0.0642, 0.0494, 0.3118], ["O", 0.5748, 0.3107, 0.2508], ["O", 0.0198, 0.3262, 0.3692], ["Al", 0.7622, 0.0282, 0.1397], ["O", 0.8767, 0.3669, 0.7657], ["Al", 0.293, 0.3707, 0.457], ["N", 0.1876, 0.892, 0.5253], ["Al", 0.0103, 0.0931, 0.6788], ["O", 0.5171, 0.1625, 0.1124], ["O", 0.6278, 0.7874, 0.2072], ["Al", 0.6326, 0.4778, 0.9746], ["Al", 0.7715, 0.0743, 0.389], ["Al", 0.8558, 0.6235, 0.9883], ["O", 0.5651, 0.4789, 0.1046], ["O", 0.3894, 0.7092, 0.1659], ["Al", 0.4172, 0.056, 0.0701], ["O", 0.5109, 0.2056, 0.56], ["Al", 0.1615, 0.077, 0.1905], ["Al", 0.517, 0.7279, 0.4884], ["Al", 0.3838, 0.4725, 0.6943], ["O", 0.086, 0.9755, 0.7283], ["O", 0.3879, 0.6133, 0.7556], ["Al", 0.8237, 0.4952, 0.8284], ["Al", 0.2448, 0.2484, 0.0781], ["O", 0.6636, 0.1513, 0.7329], ["Al", 0.413, 0.2043, 0.4468], ["Al", 0.5098, 0.7954, 0.1243], ["Al", 0.5968, 0.849, 0.6998], ["O", 0.7653, 0.7478, 0.0034], ["Al", 0.0063, 0.3569, 0.6985], ["O", 0.5319, 0.3446, 0.9516], ["N", 0.0996, 0.2367, 0.7111], ["N", 0.5304, 0.7883, 0.9763], ["Al", 0.6699, 0.6963, 0.3117], ["O", 0.0747, 0.7195, 0.7475], ["N", 0.22, 0.6958, 0.3622], ["O", 0.8568, 0.7859, 0.6081], ["O", 0.3797, 0.5686, 0.9783], ["Al", 0.8694, 0.8206, 0.4682], ["N", 0.0032, 0.5859, 0.3191], ["Al", 0.0589, 0.5886, 0.8267], ["Al", 0.1842, 0.7745, 0.849], ["Al", 0.4462, 0.9465, 0.301], ["Al", 0.525, 0.3228, 0.1046], ["Al", 0.0705, 0.8141, 0.0613], ["Al", 0.2832, 0.8162, 0.4443], ["Al", 0.0794, 0.9625, 0.4459], ["O", 0.0027, 0.8194, 0.4203], ["O", 0.0774, 0.4676, 0.1612], ["Sr", 0.922, 0.835, 0.7953], ["Al", 0.5683, 0.1604, 0.2541], ["O", 0.7302, 0.3064, 0.5543], ["O", 0.3087, 0.7994, 0.9423], ["O", 0.4733, 0.8152, 0.7738], ["N", 0.3349, 0.3695, 0.806], ["Sr", 0.4226, 0.5038, 0.2316], ["Al", 0.4772, 0.6536, 0.8877], ["N", 0.5882, 0.5679, 0.8564], ["O", 0.8224, 0.9421, 0.4092], ["O", 0.5381, 0.9561, 0.6156], ["Sr", 0.5987, 0.4197, 0.4468], ["Al", 0.8081, 0.4002, 0.636], ["Al", 0.2756, 0.6671, 0.0196], ["Al", 0.021, 0.1711, 0.3975], ["O", 0.7792, 0.6462, 0.2339], ["O", 0.3638, 0.3471, 0.0781], ["N", 0.2706, 0.2197, 0.4855], ["O", 0.0707, 0.9584, 0.1193], ["Al", 0.6046, 0.5622, 0.7087], ["O", 0.5619, 0.6291, 0.3844], ["O", 0.2768, 0.0915, 0.6914], ["Al", 0.8872, 0.3368, 0.4347], ["N", 0.9517, 0.7064, 0.094], ["Al", 0.8577, 0.5781, 0.339], ["N", 0.1217, 0.6254, 0.5461], ["O", 0.8714, 0.1865, 0.4032], ["Al", 0.0787, 0.6865, 0.4129], ["Sr", 0.4597, 0.1843, 0.7681], ["O", 0.1693, 0.2674, 0.9492], ["O", 0.9351, 0.382, 0.5692], ["Al", 0.0869, 0.4492, 0.3087], ["N", 0.0548, 0.0966, 0.5322], ["Al", 0.1449, 0.75, 0.6269], ["O", 0.8455, 0.9055, 0.1879], ["N", 0.7527, 0.5352, 0.6765], ["Al", 0.1887, 0.1763, 0.5985], ["N", 0.3738, 0.721, 0.5303], ["O", 0.4149, 0.0233, 0.9245], ["Al", 0.7557, 0.6751, 0.5959], ["Sr", 0.1898, 0.0496, 0.9032], ["O", 0.1723, 0.63, 0.9139], ["N", 0.9221, 0.6125, 0.8587], ["O", 0.2185, 0.465, 0.3717], ["O", 0.8056, 0.4445, 0.3821], ["N", 0.2567, 0.8204, 0.7233], ["O", 0.516, 0.4601, 0.6425], ["O", 0.6939, 0.0837, 0.2583], ["O", 0.4179, 0.3548, 0.3922], ["Al", 0.214, 0.9565, 0.6628], ["Al", 0.4004, 0.4164, 0.9409], ["O", 0.8866, 0.1162, 0.1393], ["Al", 0.3734, 0.7448, 0.6822], ["Al", 0.1881, 0.333, 0.8162], ["O", 0.0947, 0.8575, 0.9256], ["Al", 0.9623, 0.0023, 0.2006], ["O", 0.8835, 0.0675, 0.7382], ["O", 0.4658, 0.9381, 0.1576], ["N", 0.7035, 0.8955, 0.8015], ["Al", 0.4294, 0.8756, 0.9006], ["O", 0.5281, 0.8685, 0.4065], ["O", 0.6778, 0.0847, 0.4926], ["Al", 0.0516, 0.6176, 0.1699], ["N", 0.7815, 0.4764, 0.9751], ["Al", 0.2717, 0.7551, 0.2349], ["O", 0.3147, 0.8881, 0.3122]]}, "run_times": ["r²SCAN and HSE06 on the channel's crystal in our DFT code (4 atoms): 11 s on 16 vCPUs (Intel Xeon).", "melt, quench and vibrations of the glass with PET-MAD, 6 runs (131 atoms): 1,914 to 2,670 s each on 4 vCPUs (AMD EPYC).", "r²SCAN relaxation of the glass in our DFT code, 6 runs (131 atoms): 128 to 364 s each on 16 vCPUs (Intel Xeon).", "levels of the glass in our DFT code, once with HSE06 and twice with dielectric-dependent PBE0, 6 runs (131 atoms): 288 to 457 s each on 16 vCPUs (Intel Xeon).", "melt and quench of the insulator on the channel with PET-MAD, 10 runs (309 atoms): 590 to 2,014 s each on 16 vCPUs (AMD EPYC, Intel Xeon).", "r²SCAN relaxation of the stack in our DFT code, 10 runs (399 atoms): 454 to 1,066 s each on 16 vCPUs (Intel Xeon)."]}